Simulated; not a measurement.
{"property": "capture of carriers at a defect's level", "host": "wurtzite GaN", "formula": "GaN", "space_group": "P6_3mc", "defect": "Al on a site of Ga next to Mg on a site of Ga", "symbol": "Al_Ga–Mg_Ga", "level": "(0/-1)", "series": ["Capture at the levels of Al_Ga–Mg_Ga in wurtzite GaN", "Capture at the (0/-1) level of Al_Ga in wurtzite GaN, alone and with a neighbouring defect", "Capture at the (0/-1) level of Mg_Ga in wurtzite GaN, alone and with a neighbouring defect"], "method": "Every value is calculated by DFT, and not measured, in our plane-wave PAW DFT code. Each is under its method's name: the screened hybrid HSE06; DD-r²SCAN, which is r²SCAN with a share of 1/ε∞ = 0.184 of unscreened exact exchange; the middle-range hybrid HISS; or plain r²SCAN, whose gap is too narrow. The cell has 156 sites, on r²SCAN's lattice, with one mean-value k-point and smooth cutoffs centred on 480 eV (HSE06 and HISS) and 510 eV (DD-r²SCAN and r²SCAN). Each charge's start came from a search of many sites, shapes and spins in r²SCAN and HSE06, on an earlier build. HSE06 relaxed those starts. To find two states that a downhill path joins, one charge's structure is then given the other charge and relaxed. Each method relaxed both states at those spins, and followed each along the line through the minima, with closed shells kept unpolarised. Lower electronic states were searched for at both minima's structures, and not at the other points. The points take a looser SCF tolerance than the default, which moved a test's energy by under 0.2 meV. Where the carrier leaves its orbital on the defect, the difference of the two curves is extended as a straight line. Levels have Kumagai and Oba's correction (Phys. Rev. B 89, 195205), and count from that method's own band edges. The ions beyond the cell are added, as a second vibration that a point charge displaces, to the relaxation energies, Huang–Rhys factors, light, barriers and cross-sections. Cross-sections follow Alkauskas, Yan and Van de Walle (Phys. Rev. B 90, 075202), on each method's anharmonic curves. All take HSE06's electron–phonon coupling with the bands within 26 meV of the edge, uncorrected for the cell's charge, and a point charge's Sommerfeld factor at HSE06's harmonic mean mass. That analysis is by our own code. There is no spin–orbit coupling, dispersion term, vibrational entropy or narrowing of the gap by vibrations.", "lab_check": {"result": "This kind missed most of the marks that were set before it was compared with measurements. Only its levels passed. The figures are HSE06's, mostly for Si, Ge and GaN, and no gate oxide or silicon nitride was checked.", "levels": "Passed in HSE06 and DD-r²SCAN, and missed in the other two. 55 of 57 were found, and missed by 0.13 eV on average (10% of the gap), and by up to 0.67. DD-r²SCAN's missed by 0.13, HISS's by 0.18 and r²SCAN's by 0.28. Differences within a host missed by 0.14 eV, which is 90% of their mean size, though those over 0.2 eV had the right sign in 93% of pairs. The only three in oxides (Ga₂O₃ and ZnO) were all about 0.4 eV too shallow (34 to 71% of their depth). HSE06's gaps of GaN and AlN are 8% too narrow, and the other hybrids' 5 to 16% too wide. Oxides' gaps may be further off.", "relaxation_energies": "Missed. 20 were too large by 0.17 eV on average (53% of the measured mean), as an offset and not a factor, and the other hybrids' were larger still. In GaN about 0.07 eV of that comes from how the measured ones are defined. Changes within a host were good to 28%, and those over 0.1 eV had the right sign in 96% of pairs. Ten phonon energies were 37% too low, largely as they leave out the ions beyond the cell.", "light": "Missed. All 16 energies were too low, by 0.45 eV on average (17%; DD-r²SCAN's missed by 12% and HISS's by 11%) and by up to 1.3 in ZnO, though changes over 0.2 eV within a host all had the right sign. Ten widths in GaN were within 11% on average, but their order was unreliable.", "cross_sections": "Missed badly. 30 of 44 got a value. The 16 that release under three times their relaxation energy were off by a median factor of 10, and by up to 10⁵. The other 14 were off by a median factor of about 6,000, and by up to 10¹⁰ or more, nearly all too low, as were all 7 at attractive centres.", "barriers": "Missed. The cross-sections' own had a value for only 11, which missed by 0.02 eV on average, or as much as their size. Of the 16 classical barriers on the curves, 8 were under 0.1 eV, and the rest were 0.12 to 2.3 eV. So a high barrier or a small cross-section here doesn't show that the real capture is slow."}, "known_error": "A random sample, of 69 levels of 25 defects, was repeated in HSE06 in a cell about twice as large, at one k-point. In gaps over 2 eV the levels moved by 0.3% of the gap on average, the relaxation energies by 1.5% of their mean and the barriers by 5% of theirs. In narrower gaps those were 1.3%, 7% and 27%, the last mostly in a few cases. Cross-sections typically moved under twofold, but at worst by over 10⁵ (in Ge). By the later, fuller set of those repeats, about one in nine distances between the minima, and one in seven Huang–Rhys factors, moved by 10% or more. Searching 26 crossings in all coordinates changed their barriers by about 20% of their mean, and lowered 5 by over 0.1 eV. In a small cell, VASP's HSE06 repeated 172 sums of the two relaxation energies to 0.3% of their mean in the wider gaps, and to 0.5% in the narrower. In one more it ended in another electronic state, and was 55% higher. A barrier that rests on an extended curve is rough. Searching 61 defects again, with three times the random moves, found a lower state at 7 of their 183 stable charges (4%).", "definitions": "Q is the mass-weighted distance along the straight line from the higher charge's minimum (x = 0) to the lower's (x = 1). A charge's relaxation energy is its energy at the other's structure above its own minimum. Its phonon energy is from the cell's curvature along Q about that minimum, and its Huang–Rhys factor counts the phonons in its relaxation. A barrier on the curves is the least classical energy at which the two states meet, with the carrier at its band's edge. Tunnelling or a crossing off the line can make a real activation energy far lower, and a repulsive centre's field adds to it. Marcus's is (released − λ)²/4λ, for the mean relaxation energy λ, where the two are within twofold. A capture is inverted if it releases more than the final charge's relaxation energy. Light's energies are vertical ones, between the level and that band's edge. They're given where they lie in the gap and both charges keep the carrier on the defect, and don't show that it glows. A width is at half height, for a Gaussian. It takes one vibration along the line for all those in the cell, and so is narrower than they would give wherever soft and stiff ones both take part. A cross-section is for direct capture by many phonons alone, into one final structure, and is the coefficient over √(3kT/m), with the density-of-states mass. It leaves out capture through excited or hydrogen-like states, other vibrations, Auger capture and light, so a real one can be far larger. The carrier is taken to be in its band, though many oxides trap holes by themselves. A host's atom between the sites, with an empty site beside it, has sometimes just swung aside by about 1 Å, with its bonds whole. A small v is a vacancy.", "band_gap_eV": {"HSE06": 3.21, "DD-r²SCAN": 3.69, "HISS": 4.06, "r²SCAN": 2.36}, "level_above_valence_band_eV": {"HSE06": 0.13, "DD-r²SCAN": 0.38, "HISS": 0.46}, "distance_between_the_minima_u½Å": {"HSE06": 1.36, "DD-r²SCAN": 1.62, "HISS": 1.89}, "longest_move_of_an_atom_Å": {"HSE06": 0.1, "DD-r²SCAN": 0.12, "HISS": 0.16}, "part_of_each_relaxation_energy_from_ions_beyond_the_cell_eV": 0.14, "states": [{"charge": 0, "net_spin_μB": 1, "structure_in_HSE06": "One Al lies on a 4-fold site of Ga, with 4 N at 1.86 to 1.92 Å. One Mg lies on a 4-fold site of Ga, with 4 N at 2.01 to 2.23 Å. Those two atoms are 3.19 Å apart.", "relaxation_is_a_rough_one_from_an_extended_curve_in": "HSE06, DD-r²SCAN and HISS", "relaxation_energy_eV": {"HSE06": 0.39, "DD-r²SCAN": 0.56, "HISS": 0.66}, "phonon_energy_meV": {"HSE06": 26, "DD-r²SCAN": 32, "HISS": 36}, "Huang_Rhys_factor": {"HSE06": 11.0, "DD-r²SCAN": 15.0, "HISS": 16.0}}, {"charge": -1, "net_spin_μB": 0, "structure_in_HSE06": "One Al lies on a 4-fold site of Ga, with 4 N at 1.85 to 1.91 Å. One Mg lies on a 4-fold site of Ga, with 4 N at 2.04 to 2.05 Å. Those two atoms are 3.18 Å apart.", "relaxation_energy_eV": {"HSE06": 0.54, "DD-r²SCAN": 0.71, "HISS": 0.91}, "phonon_energy_meV": {"HSE06": 44, "DD-r²SCAN": 45, "HISS": 46}, "Huang_Rhys_factor": {"HSE06": 11.0, "DD-r²SCAN": 14.0, "HISS": 18.0}}], "electron_capture": {"reaction": "Al_Ga–Mg_Ga(0) + e⁻ → Al_Ga–Mg_Ga(-1)", "centre": "neutral", "energy_released_eV": {"HSE06": 3.08, "DD-r²SCAN": 3.31, "HISS": 3.6}, "Marcus's_barrier_eV": {"HSE06": "over 2.5", "DD-r²SCAN": "over 2.5", "HISS": "over 2.5"}, "emitted_light_eV": {"HSE06": 2.54, "DD-r²SCAN": 2.6, "HISS": 2.69}, "its_width_at_0_K_eV": {"HSE06": 0.46, "DD-r²SCAN": 0.48, "HISS": 0.51}, "doubts_on_the_cross_section": "In HSE06 the capture releases over three times its relaxation energy, where one vibration gives far too little, and other routes usually take over. The coupling along the line is very weak, as it is where symmetry forbids it, so other vibrations, or a band just past the edge, may carry the capture.", "direct_multiphonon_cross_section_at_300_K_cm²": {"HSE06": "under 1e-24", "DD-r²SCAN": "under 1e-24", "HISS": "under 1e-24"}, "in_HSE06": {"coupling_eV_per_u½Å": 0.0019, "coupling_taken_at": "Al_Ga–Mg_Ga(0)", "Sommerfeld_factor_at_300_K": 1.0}}, "hole_capture": {"reaction": "Al_Ga–Mg_Ga(-1) + h⁺ → Al_Ga–Mg_Ga(0)", "centre": "attractive", "energy_released_eV": {"HSE06": 0.13, "DD-r²SCAN": 0.38, "HISS": 0.46}, "barrier_rests_on_an_extended_curve_in": "HSE06, DD-r²SCAN and HISS", "barrier_on_the_curves_eV": {"HSE06": 0.04, "DD-r²SCAN": 0.02, "HISS": 0.02}, "Marcus's_barrier_eV": {"HSE06": 0.06, "DD-r²SCAN": 0.02, "HISS": 0.03}, "absorbed_light_that_frees_the_carrier_eV": {"HSE06": 0.68, "DD-r²SCAN": 1.09, "HISS": 1.37}, "doubts_on_the_cross_section": "The coupling along the line is very weak, as it is where symmetry forbids it, so other vibrations, or a band just past the edge, may carry the capture. An attractive centre often captures much faster through its hydrogen-like states.", "direct_multiphonon_cross_section_at_300_K_cm²": {"HSE06": 2e-16, "DD-r²SCAN": 7.7e-16, "HISS": 9.6e-16}, "its_range_among_the_hybrids_in_decades": 0.7, "in_HSE06": {"coupling_eV_per_u½Å": 0.0036, "coupling_taken_at": "Al_Ga–Mg_Ga(0)", "Sommerfeld_factor_at_300_K": 12.0, "coefficient_at_300_K_cm³_per_s": 2.1e-09, "cross_section_cm²": {"150 K": 3.5e-16, "450 K": 1.6e-16}, "its_activation_energy_near_300_K_eV": -0.02}}, "agreement_between_methods": {"the_level_lies": {"in the gap's lower half": "HSE06, DD-r²SCAN and HISS"}, "the_lower_barrier_on_the_curves_is": {"the hole's": "HSE06, DD-r²SCAN and HISS"}, "the_electron's_capture_is": {"inverted": "HSE06, DD-r²SCAN and HISS"}, "the_hole's_capture_is": {"not inverted": "HSE06, DD-r²SCAN and HISS"}, "range_of_λ_among_the_hybrids_as_percent_of_its_mean": 51}, "atoms_in_HSE06": {"orbital_that_takes_the_carrier": "By Löwdin's projections at x = 0.25 and one k-point, which can make like atoms differ, it has 44% on N7 (mostly p), 6% on N10 (mostly p), 6% on N8 (mostly p) and 6% on N9 (mostly p), and 14% on the half of the atoms that is furthest from the defect.", "bonds_and_near_distances_that_change_most_Å_from_0_to_-1": ["N7–Mg1 2.231 → 2.051", "N7–Ga1 1.956 → 1.907", "N7–Ga3 1.955 → 1.907", "Ga2–N7 1.954 → 1.907", "N1–Mg1 2.013 → 2.045", "N6–Mg1 2.010 → 2.039"], "columns": "atom | place at x = 0, in Å from the defect's middle | move to x = 1, in Å | moments at x = 0 and 1, in μB | Bader charges likewise", "nearest_atoms": ["Al1 | -0.80 -1.38 0.04 | 0.00 0.01 0.00 | 0.00 0.00 | 2.48 2.48", "N1 | -0.86 0.38 -0.57 | 0.00 0.00 -0.02 | 0.03 0.00 | -2.01 -2.02", "N2 | -2.35 -2.29 -0.56 | 0.00 0.00 0.00 | 0.00 0.00 | -1.88 -1.88", "N3 | 0.77 -2.27 -0.56 | 0.00 0.00 0.00 | 0.00 0.00 | -1.88 -1.88", "N4 | -0.79 -1.38 1.96 | 0.00 0.01 0.00 | 0.00 0.00 | -1.87 -1.88", "N5 | 2.48 0.42 -0.59 | 0.00 0.00 -0.02 | 0.03 0.00 | -1.80 -1.80", "N6 | 0.81 3.31 -0.59 | 0.00 0.00 -0.02 | 0.03 0.00 | -1.80 -1.80", "N7 | 0.81 1.39 2.19 | 0.00 0.00 -0.10 | 0.53 0.00 | -1.46 -1.80", "Ga1 | -0.83 0.43 2.64 | 0.07 0.04 0.00 | 0.01 0.00 | 1.68 1.68"]}, "curves_in_HSE06": {"columns": "x | Q in u½Å | the cell's energy in eV above its own minimum, of Al_Ga–Mg_Ga(0) | of Al_Ga–Mg_Ga(-1). Brackets mark a point that the curve leaves out, as one charge's electrons are changing their state there or before it, and a dash one that wasn't obtained.", "points": ["-3.25 | -4.42 | 2.590 | 5.793", "-2.41 | -3.27 | 1.397 | 3.920", "-1.61 | -2.19 | 0.601 | 2.426", "-1.39 | -1.89 | 0.436 | 2.056", "0.00 | 0.00 | 0.000 | 0.398", "0.25 | 0.34 | 0.006 | 0.228", "0.50 | 0.68 | (0.011) | 0.104", "0.75 | 1.02 | (0.005) | 0.026", "1.00 | 1.36 | (-0.004) | 0.000", "1.58 | 2.15 | (0.149) | 0.153", "2.13 | 2.90 | (0.614) | 0.624", "2.66 | 3.62 | (1.410) | 1.430", "3.17 | 4.32 | (2.608) | 2.639"]}, "host_crystal": {"primitive_cell_Å": ["3.1839 0.0000 0.0000", "-1.5920 2.7574 0.0000", "0.0000 0.0000 5.1846"], "supercell_matrix": [[3, -1, 1], [-2, -3, 2], [1, -2, -2]], "nearest_image_Å": 12.6, "means_over_directions_in_r²SCAN": {"optical_permittivity": 5.43, "static_permittivity": 9.95, "mean_longitudinal_optical_phonon_meV": 91}, "masses_of_one_band_and_valley_in_HSE06": {"electron": {"density_of_states": 0.2, "harmonic_mean": 0.2}, "hole": {"density_of_states": 1.4, "harmonic_mean": 0.51}}}, "notes_on_the_results": {"notes_with_values_in_HSE06_unless_they_name_another_method": ["In r²SCAN a carrier spread over the cell on relaxing, so there are no values."]}, "run_times": ["HSE06 relaxation and search for lower electronic states in our DFT code, 3 runs (156 atoms): 22 to 28 s each on one H100.", "HSE06 in our DFT code: both charges' relaxations, the points of both curves, and the searches for lower electronic states (156 atoms): 228 s on one H100.", "HSE06 relaxation of the perfect supercell, and band edges in the primitive cell, in our DFT code (156 atoms): 19 s on one H200.", "HSE06 electron–phonon couplings with the band edges in our DFT code (156 atoms): 99 s on one H100.", "DD-r²SCAN in our DFT code: both charges' relaxations, the points of both curves, and the searches for lower electronic states (156 atoms): 254 s on one H100.", "DD-r²SCAN relaxation of the perfect supercell, and band edges in the primitive cell, in our DFT code (156 atoms): 17 s on one H200.", "HISS in our DFT code: both charges' relaxations, the points of both curves, and the searches for lower electronic states (156 atoms): 276 s on one H100.", "HISS relaxation of the perfect supercell, and band edges in the primitive cell, in our DFT code (156 atoms): 28 s on one H200.", "r²SCAN in our DFT code: both charges' relaxations, the points of both curves, and the searches for lower electronic states (156 atoms): 703 s on 32 vCPUs (AMD EPYC 9755).", "r²SCAN relaxation of the perfect supercell, and band edges in the primitive cell, in our DFT code (156 atoms): 12 s on one H200."]}